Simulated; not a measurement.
{"formula": "SrFe12O19", "space_group": "P6_3/mmc", "property": "relaxed structure and ground state", "method": {"name": "r²SCAN+D4", "program": "dft", "in_general": "The crystal is relaxed with density functional theory in a plane-wave PAW code, using r²SCAN+D4, with spin. That is r²SCAN, a meta-GGA functional, with the D4 correction for dispersion forces. DFT starts from a learned potential's guess (PET-MAD or PET-OMat) where that lies near the starting structure, and from the starting structure too where the guess goes far. A few collinear magnetic orders are tried wherever a moment survives, and the relaxation keeps the starting symmetry unless such an order lowers it. All this is at 0 K, for perfectly ordered crystals, without zero-point energy, spin–orbit coupling or a Hubbard U. D4 adds an attraction between pairs of atoms, whose strength goes by their elements, their numbers of neighbours and their estimated charges, and a term for triples. For many elements the pairs' strength can change abruptly with the number of neighbours, which put steps of up to 40 meV per atom in the energies of their measured crystals as we scaled the cells. Such steps turned up with Be, Na, Mg, K, Ca, Cr, Mn, Fe, Co, Ni, Rb, Sr, Tc, Ru, Pd, In, Sn, Cs, Ba, Eu, Re, Os, Tl and Pb, though seldom with some of them. Smaller ones, of up to about 7 meV per atom, also turned up with some of the other elements, most often Mo and W."}, "notes": ["The dispersion term of r²SCAN+D4 can change abruptly with an atom's number of neighbours. As we scaled measured crystals' cells, this put steps of up to 39 meV per atom in the energies of some with Fe, and of up to 14 meV per atom in the energies of some with Sr. We didn't check this crystal or its elements' references for such a step. One could make its cell and energy wrong."], "values": {"volume_Å3_per_atom": 10.61, "density_g_per_cm3": 5.19, "formation_energy_eV_per_atom": -1.824, "band_gap_eV": 0.82, "least_direct_gap_eV": 1.19, "magnetic_order": "ferrimagnetic", "net_spin_moment_μB_per_formula_unit": 20.0, "largest_atomic_spin_moment_μB": 3.82}, "structure": {"cell": {"a": 5.848, "c": 22.918}, "sites": [["Sr", "2c", "1/3", "2/3", 0.25], ["Fe", "2a", 0, 0, 0], ["Fe", "2b", 0, 0, 0.25], ["Fe", "4f", "1/3", "2/3", 0.5267], ["Fe", "4f", "1/3", "2/3", 0.6909], ["Fe", "12k", 0.169, 0.338, 0.1092], ["O", "4e", 0, 0, 0.1525], ["O", "4f", "1/3", "2/3", 0.0554], ["O", "6h", 0.8181, 0.6362, 0.25], ["O", "12k", 0.1576, 0.3152, 0.5525], ["O", "12k", 0.4967, 0.9934, 0.1518]], "relaxed_in": "r²SCAN+D4", "starting_structure": "a measured one from the Crystallography Open Database", "before_relaxation": {"space_group": "P6_3/mmc", "cell": {"a": 5.886, "c": 23.054}, "sites": [["Sr", "2c", "1/3", "2/3", 0.25], ["Fe", "2a", 0, 0, 0], ["Fe", "2b", 0, 0, 0.25], ["Fe", "4f", "1/3", "2/3", 0.5258], ["Fe", "4f", "1/3", "2/3", 0.6902], ["Fe", "12k", 0.1674, 0.3348, 0.1091], ["O", "4e", 0, 0, 0.1527], ["O", "4f", "1/3", "2/3", 0.0602], ["O", "6h", 0.8185, 0.637, 0.25], ["O", "12k", 0.1596, 0.3192, 0.5553], ["O", "12k", 0.4871, 0.9742, 0.1533]]}}, "measured": ["Measured at 293 K: a = 5.886 Å and c = 23.054 Å (Lepoittevin, Journal of Solid State Chemistry, 2016; COD 1561394). The relaxed volume is 1.9% smaller. In the measured cell, the relaxed fractional coordinates put every atom within 0.12 Å of its measured place."], "notes_on_the_results": {"notes": ["Relaxed SrFe₁₂O₁₉: space group P6_3/mmc, 64 atoms in the primitive cell, 10.61 Å³ per atom, 5.19 g/cm³", "Neighbours: Sr has 12 O (6 at 2.79 and 6 at 2.93 Å) [SrO₁₂ anticuboctahedron]. Fe1 and Fe4 have 6 O at 1.94 to 2.05 Å [FeO₆ octahedron, angles 81 to 100°]. Fe2 has 5 O (3 at 1.84 and 2 at 2.24 Å) [FeO₅ trigonal bipyramid]. Fe3 has 4 O at 1.88 Å [FeO₄ tetrahedron]. Fe5 has 6 O at 1.93 to 2.11 Å [FeO₆ octahedron, angles 82 to 97°]. O1 has 4 Fe (3 at 1.98 and 1 at 2.24 Å). O2 and O4 have 4 Fe at 1.88 to 2.11 Å. O3 has 3 Fe (1 at 1.84 and 2 at 2.05 Å) and 2 Sr at 2.93 Å. O5 has 3 Fe (2 at 1.93 and 1 at 1.94 Å) and 1 Sr at 2.79 Å. The shortest Fe–Fe distance is 2.71 Å and Sr–Fe 3.38 Å.", "Formation energy: −1.824 eV per atom, from fcc Sr (space group Fm-3m, ferromagnetic in r²SCAN+D4, unlike the real metal; the moments lower it by about 8 meV per atom), ferromagnetic bcc Fe (space group Im-3m) and O₂ molecules.", "Magnetism: ferrimagnetic, with a net moment of 20.00 μB per formula unit (μ₀M = 0.687 T). Spins are parallel out to 3.03 Å, and opposed in all of the Fe1–Fe3 pairs at 3.43 Å and in all of the Fe4–Fe5 pairs at 3.47 Å. The moments within atomic spheres, whose radii are about 0.4 of each atom's shortest bond and so grow with it, are Fe1 3.82, Fe2 3.54, Fe3 −3.54, Fe4 −3.66, Fe5 3.76, O1 0.42, O2 0.11, O3 0.05, O4 0.09, O5 0.20 μB.", "This is the lowest state found from 87 collinear starts. On the structure relaxed from parallel spins, rougher runs with fewer k-points give the states these energies in meV per Fe, by the share of pairs that are opposed: this order (none of Fe4–Fe4 at 2.73 Å, all of Fe1–Fe3 at 3.48 Å, all of Fe4–Fe5 at 3.51 Å, none of Fe2–Fe5 at 3.67 Å and all of Fe2–Fe4 at 3.68 Å), −335; all of Fe4–Fe4 at 2.73 Å, all of Fe1–Fe3 at 3.48 Å, all of Fe4–Fe5 at 3.51 Å, half of Fe2–Fe5 at 3.67 Å and half of Fe2–Fe4 at 3.68 Å, −312; half of Fe4–Fe4 at 2.73 Å, all of Fe1–Fe3 at 3.48 Å, all of Fe4–Fe5 at 3.51 Å, 1/4 of Fe2–Fe5 at 3.67 Å and 3/4 of Fe2–Fe4 at 3.68 Å, −299; parallel, 0. With each relaxed and with the full k-points, this state lies 359 meV per Fe below parallel spins. The list leaves out further states, from −295 up.", "Band gap (r²SCAN+D4): 0.82 eV, from the top of the valence bands at a point near k = (0.05, 0, 0) in the majority spin to the bottom of the conduction bands at Γ in the other. At their nearest, the two edges' k-points lie 0.06 Å⁻¹ apart. The least direct gap within one spin is 1.19 eV, at Γ. Here k is in the reciprocal axes of the conventional cell."]}, "run_times": {"this_calculation": ["The learned potential PET-OMat, first guess at the structure, which DFT may not use (64 atoms): 16 s on 4 vCPUs (Intel Xeon).", "r²SCAN+D4 single point, 91 runs: from 11 s (64 atoms, 50 k-points, light settings) to 5.5 min (64 atoms, 50 k-points, spin-polarised, light settings) on 16 vCPUs, summing to 90 min.", "r²SCAN+D4 relaxation, 3 runs (64 atoms, 50 k-points, spin-polarised): from 63 s (7 steps) to 2.0 min (8 steps) on 16 vCPUs, summing to 4.4 min.", "r²SCAN+D4 single point with band energies, 3 runs (64 atoms, 98 k-points, spin-polarised): from 52 s (bands at 14 k-points) to 84 s (bands at 46 k-points) on 16 vCPUs (AMD EPYC), summing to 3.4 min.", "Together these used 26 vCPU-hours."]}}